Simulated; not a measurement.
{"formula": "SbO(AsO4)", "space_group": "P2_12_12_1", "property": "Seebeck coefficient against doping and temperature", "of": {"carriers": "holes"}, "method": {"name": "Boltzmann equation at a constant relaxation time, on r²SCAN's bands with spin–orbit coupling", "program": "The DFT code and BoltzTraP2 26.3.1", "known_error": "In our only tests with gaps over 1 eV in r²SCAN, on three oxides and TiCoSb, whose gaps reach 2.2 eV, it fell short of all 14 measured coefficients, typically by a third. Our checks add no k-points between the lines that a note describes, so a value can occasionally be off by several times what they show, above all where many bands cross near an edge, as in a supercell."}, "notes": ["Each mass is that of one parabolic band with as many holes and the same conductivity or Seebeck coefficient.", "While one sign of carrier conducts, the coefficient depends on how the relaxation time changes with energy, and not on its length. The second set of values has scattering in proportion to the density of states, which in doped crystals missed measurements by more, nearly always falling short, and sometimes had the wrong sign.", "Doping only moves the Fermi level in the static crystal's bands, which is crude at 10²¹ per cm³. Phonon drag and polarons are left out, and whether the crystal can be so doped or so heated isn't calculated.", "The remaining notes are on the crystal's structure and ground state.", "The gap in r²SCAN is typically 20 to 30% too narrow, by our tests."], "caution": "Some of these results are doubtful; see the notes after them.", "values": {"net_doping_per_cm3": [1e+18, 1e+19, 1e+20, 1e+21], "seebeck_coefficient_microvolt_per_K": {"300 K": [766, 567, 368, 165], "600 K": [796, 598, 399, 195], "900 K": [809, 611, 412, 208]}, "seebeck_coefficient_with_scattering_by_density_of_states_microvolt_per_K": {"300 K": [797, 599, 400, 198], "600 K": [819, 620, 421, 215], "900 K": [822, 623, 424, 219]}, "seebeck_coefficient_by_axis_microvolt_per_K": {"a": {"300 K": [769, 571, 372, 167], "600 K": [795, 597, 398, 193], "900 K": [806, 608, 409, 205]}, "b": {"300 K": [713, 514, 315, 118], "600 K": [785, 587, 389, 197], "900 K": [826, 628, 429, 234]}, "c": {"300 K": [767, 568, 371, 185], "600 K": [846, 648, 450, 253], "900 K": [865, 667, 468, 266]}}, "conductivity_over_relaxation_time_1e18_per_ohm_m_s": {"300 K": [0.0037, 0.037, 0.37, 3.6], "600 K": [0.0034, 0.034, 0.33, 3.3], "900 K": [0.003, 0.03, 0.3, 2.8]}, "conductivity_over_relaxation_time_by_axis_1e18_per_ohm_m_s": {"a": {"300 K": [0.01, 0.1, 1.0, 10], "600 K": [0.0093, 0.093, 0.93, 9.1], "900 K": [0.0082, 0.082, 0.81, 7.8]}, "b": {"300 K": [0.00073, 0.0073, 0.071, 0.54], "600 K": [0.00049, 0.0049, 0.049, 0.44], "900 K": [0.00044, 0.0044, 0.044, 0.43]}, "c": {"300 K": [0.00022, 0.0022, 0.022, 0.2], "600 K": [0.00025, 0.0025, 0.025, 0.26], "900 K": [0.00028, 0.0028, 0.028, 0.29]}}, "fermi_level_below_the_valence_band_top_eV": {"300 K": [-0.18, -0.12, -0.06, 0.01], "600 K": [-0.4, -0.28, -0.16, -0.02], "900 K": [-0.62, -0.44, -0.26, -0.07]}, "conductivity_mass_in_electron_masses": {"300 K": [7.5, 7.5, 7.6, 7.8], "600 K": [8.4, 8.4, 8.4, 8.7], "900 K": [9.5, 9.5, 9.5, 9.9]}, "seebeck_mass_in_electron_masses": {"300 K": [8.2, 8.2, 8.1, 7.0], "600 K": [5.2, 5.2, 5.1, 4.6], "900 K": [3.8, 3.8, 3.8, 3.4]}, "highest_power_factor_over_relaxation_time_1e10_W_per_m_K2_s": {"300 K": 10, "600 K": 12, "900 K": 12}, "doping_at_that_power_factor_per_cm3": {"300 K": 8e+20, "600 K": 1e+21, "900 K": 1e+21}, "seebeck_coefficient_at_that_power_factor_microvolt_per_K": {"300 K": 186, "600 K": 195, "900 K": 208}, "gap_of_these_bands_eV": 2.82}, "structure": {"cell": {"a": 4.923, "b": 8.789, "c": 9.215}, "sites": [["Sb", "4a", 0.1171, 0.152, 0.3972], ["As", "4a", 0.1069, 0.5291, 0.7879], ["O", "4a", 0.0503, 0.5011, 0.9675], ["O", "4a", 0.0797, 0.8243, 0.0283], ["O", "4a", 0.1778, 0.6123, 0.2454], ["O", "4a", 0.1869, 0.0201, 0.8061], ["O", "4a", 0.2226, 0.706, 0.7494]], "relaxed_in": "r²SCAN", "starting_structure": "a calculated one from the Materials Project"}, "ground_state": {"method": "r²SCAN", "program": "dft", "energy_above_hull_meV_per_atom": 0, "magnetic_order": "none"}, "notes_on_the_results": {"notes": ["The holes are so heavy that they may hop rather than move in bands, which the calculation assumes.", "The bands have a gap of 2.82 eV, against a gap of 2.82 eV without spin–orbit coupling.", "Within 0.3 eV of their top, the valence bands have maxima at the zone-boundary point k = (0, 0.5, 0.5) (one valley, shared by 2 bands) and at the zone-boundary point k = (0.5, 0, 0) (one valley, 0.23 eV lower). Here k is in the reciprocal axes of the conventional cell. Valleys with a barrier of under 15 meV between them count as one. Where two bands cross, the interpolation can make the crossing look like a valley.", "The sums count the calculated bands' states within 1.2 eV of the band edges, with BoltzTraP2's limit on the Fermi function's argument (fd._FD_XMAX) set to 60. For the second set, our script finds the mean squared velocity at each energy in bins of 0.005 meV, on up to eight randomly shifted k-meshes.", "BoltzTraP2 interpolated the bands from 246 k-points that symmetry leaves distinct, and misses further points near the edges by about 1 meV. The crystal's lattice planes lie up to 9.2 Å apart, so each k-point near a band edge was put on a line of 12 across the zone, at right angles to those planes. As a check, the sums were repeated with lines of half as many, and with a Fourier series that is smoother from one line to the next, each time with other random shifts. That changes the given tables of Seebeck coefficients and conductivities by 5% or less, with a coefficient's size taken as at least 86 μV/K and at most 500.", "The values without an axis are for grains of all orientations side by side. It can conduct under 5% as well along b and along c as it does at best, so the coefficient there is of little use.", "The highest power factor is sought among the dopings of 10¹⁷ to 10²¹ per cm³ that give the coefficient the carriers' own sign, and leave the Fermi level within 0.5 eV of the gap. At 600 and 900 K it is still rising at one of those limits.", "The remaining notes are on the crystal's structure and ground state.", "Only estimates put some other structures of this formula higher, so one may still be lower. They rest partly on a stored DFT result in the DFT code's r²SCAN+rVV10, shifted by a fit to the scale of the DFT code's r²SCAN, and partly on a structure that a learned potential relaxed, and DFT didn't."]}, "run_times": {"this_property": ["r²SCAN+SOC single point with band energies, 3 runs (28 atoms, 24 k-points): from 43 s (bands at 24 k-points) to 72 s (bands at 69 k-points) on 16 vCPUs (AMD EPYC), summing to 2.9 min.", "r²SCAN+SOC single point with band energies (28 atoms, 24 k-points, bands at 158 k-points): 3.7 min on 16 vCPUs (Intel Xeon).", "BoltzTraP2, band interpolation and Boltzmann transport, 3 runs (28 atoms, 36 bands): from 43 s (175 irreducible k-points) to 57 s (246 irreducible k-points) on 4 vCPUs (AMD EPYC), summing to 2.4 min.", "BoltzTraP2, band interpolation and search for valleys (28 atoms, 36 bands, 94 irreducible k-points): 2 s on 4 vCPUs (AMD EPYC).", "Together these used 1.9 vCPU-hours."]}}